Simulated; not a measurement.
{"layers_of": "C", "formula": "C", "series": "Only the coverage changes.", "face": "Ni(111)", "about": "Part of a network of reactions for the thermal atomic layer deposition of Ni on itself. The slab was cut from the crystal at rev-vdW-DF2's lattice (a = 3.497 Å), and is 6.1 Å thick, with its lowest 50% of atoms held. It's a magnet in rev-vdW-DF2, with up to 0.7 μB on an atom, and the learned potentials that proposed its structures take no spin. In rev-vdW-DF2's tests of this slab with Cl, CO and an adatom, a finer k-mesh than the energies' moved an energy of adsorption by up to 0.01 eV (0.8%), a wider cell (where the site was the same) by 0.007 eV (0.4%), and more held layers by 0.01 eV (0.6%), where the percentages are of those energies' mean size. r²SCAN+rVV10 makes the clean slab a stronger magnet than rev-vdW-DF2 does (0.81 μB an atom against 0.65), and can stand apart on it: counted from CH₄ and H₂, it puts a C atom 0.48 eV higher, against at most 0.13 on the pure metals without spin.", "method": "Plane-wave PAW DFT in our DFT code. rev-vdW-DF2 made the structures and vibrations, from starts that learned potentials proposed, and r²SCAN+rVV10, optB88-vdW and RPBE are single points on those structures. optB88-vdW is close kin to rev-vdW-DF2, so their agreement shows little. RPBE has no dispersion, so it binds large fragments too weakly, to the slab and to each other. A star marks what is adsorbed. Energies are electronic, with no zero-point energy unless they say so. PET-MAD ran with D3 dispersion. The slab is Ni64, with its lowest 32 atoms held, in a cell of 0.85 nm² by 20 Å, with a dipole correction. Its k-mesh is 2×2 shifted for structures and 3×3 shifted for energies, which are extrapolated from a Gaussian smearing of 0.2 eV. Each energy had a search for lower electronic states. rev-vdW-DF2's also tested for a magnet, and the other methods have spin only where it found one. Each layer is the lowest that was found with every copy whole and touching the slab, and with no atom of the slab over about 1.8 Å from its site. It has to repeat with the cell, so an order that doesn't fit is missed. Copies may not come within bonding distance, of about 1.25 single bonds, except by metal, Si or B atoms, or as bare P. Nothing here tests a layer against breaking up, or against a compound of the film.", "known_errors": ["Against 9 binding energies of H, O and small molecules on Ru, Rh and Ir, derived from measurements, the mean absolute error was 0.33 eV (29% of the mean size) in rev-vdW-DF2, 0.49 (43%) in r²SCAN+rVV10, 0.33 (29%) in optB88-vdW and 0.29 (25%) in RPBE. In rev-vdW-DF2, all of them were too strong. RPBE's error is mostly that of NH₃ and two alkanes, which it binds too weakly or not at all. In rev-vdW-DF2, 7 differences between them of over 0.2 eV (0.61 on average) were 25% off, and 100% had the right sign. So rev-vdW-DF2 missed our pass mark (0.2 eV and 25%, with differences under 50% off and 85% right in sign). Trends between faces are barely tested. No measured case had a halogen, a precursor or a large ligand, or was on Mo or a compound.", "Against the 7 densest layers seen in vacuum on Ru and Rh, the mean absolute error was 0.10 of a layer (17% of the mean size) in rev-vdW-DF2, 0.14 (23%) in r²SCAN+rVV10, 0.10 (17%) in optB88-vdW and 0.08 (14%) in RPBE. Ours end where one more molecule binds by under 30 kT, partly at assumed temperatures, and Cl's and Br's were 56% and 31% too dense in rev-vdW-DF2, though slow sticking may limit the measured ones. Against 2 measured falls of binding with coverage on Ru, the mean absolute error was 0.18 eV (41% of the mean size) in rev-vdW-DF2, 0.15 (34%) in r²SCAN+rVV10, 0.18 (40%) in optB88-vdW and 0.07 (16%) in RPBE. So rev-vdW-DF2 met our pass mark (20% in the layers, and 0.2 eV and 50% in the falls). No measured case was of a large ligand, or on Mo or a compound.", "For 42 random fragments and faces, a search twice as long from another seed differed by 0.010 eV a copy on average over 216 counts (4% of their mean change with coverage), and 0.24 at worst, where no atom of the slab had moved by over 0.8 Å. Where one had, it was 0.037 eV a copy on average over 69 counts (11% of their mean change with coverage), and 0.23 at worst.", "In 54 random cases with no spin in the narrower cells, VASP's r²SCAN+rVV10 gave the changes in a copy's mean energy with coverage within 0.011 eV of this program's on average (2.4% of their mean size), and 0.05 eV at worst."], "search": "At each count the learned potential PET-MAD began 64 to 128 relaxations, of ordered and random arrangements and of changes to the lowest. Another learned potential also ranked the lowest, with short anneals. DFT relaxed up to 4 of each count, and a lower one may exist.", "reaction": "CH4(g) → C* + 2 H2(g)", "how_to_read": "A further copy's energy is the mean for those added since the row before. Structures have z from the clean slab's highest atom. Only the last listed copy vibrates, with everything else still, and it needn't be a typical one.", "clean_face_in_rev-vdW-DF2": {"sides_Å": [[9.89, 0.0], [-4.95, 8.57]], "repeats_of_its_smallest_cell": 16, "work_function_eV": 5.33, "highest_atoms_Å": "Ni 1.24 0.71 -2.00; Ni 0.00 2.85 -2.00; Ni -1.23 5.00 -2.00; Ni -2.47 7.14 -2.00; Ni 3.71 0.71 -2.00; Ni 2.48 2.85 -2.00; Ni 1.24 4.99 -2.00; Ni 0.00 7.14 -2.00; Ni 6.18 0.71 -2.00; Ni 4.95 2.85 -2.00; Ni 3.71 4.99 -2.00; Ni 2.48 7.14 -2.00; Ni 8.66 0.71 -2.00; Ni 7.42 2.85 -2.00; Ni 6.18 4.99 -2.00; Ni 4.95 7.14 -2.00; Ni 0.00 0.00 0.00; Ni -1.23 2.14 0.00; Ni -2.47 4.28 0.00; Ni -3.71 6.42 0.00; Ni 2.47 0.00 0.00; Ni 1.24 2.14 0.00; Ni 0.00 4.28 0.00; Ni -1.23 6.42 0.00; Ni 4.95 0.00 0.00; Ni 3.71 2.14 0.00; Ni 2.47 4.28 0.00; Ni 1.24 6.42 0.00; Ni 7.42 0.00 0.00; Ni 6.18 2.14 0.00; Ni 4.95 4.28 0.00; Ni 3.71 6.42 0.00"}, "layers": [{"copies": 1, "per_nm²": 1.2, "each_further_copy_eV": {"rev-vdW-DF2": 1.47, "r²SCAN+rVV10": 1.95, "optB88-vdW": 1.58, "RPBE": 2.03, "range": "0.56 eV, 32% of their mean size (0.48 eV without RPBE)", "signs": "agree"}, "in_rev-vdW-DF2": {"copies_by_their_bonds": {"C to 6 Ni": 1}, "bonds_to_the_slab_Å": {"C–Ni": "1.82 to 1.88"}, "copies_under_a_slab_atom": 1, "mean_bader_charge_e": -0.76, "work_function_eV": 5.36, "moment_of_the_cell_μB": {"clean": 41.45, "with_it": 38.61}, "largest_move_of_a_slab_atom_Å": 0.21, "the_last_copy's_wavenumbers_cm-1": "594 600 616", "structure_Å": "C 4.95 1.42 -0.81"}}, {"copies": 4, "per_nm²": 4.7, "each_further_copy_eV": {"rev-vdW-DF2": 1.48, "r²SCAN+rVV10": 1.93, "optB88-vdW": 1.59, "RPBE": 2.03, "range": "0.55 eV, 31% of their mean size (0.45 eV without RPBE)", "signs": "agree"}, "mean_of_all_copies_eV": {"rev-vdW-DF2": 1.48, "r²SCAN+rVV10": 1.93, "optB88-vdW": 1.58, "RPBE": 2.03}, "in_rev-vdW-DF2": {"copies_by_their_bonds": {"C to 6 Ni": 4}, "bonds_to_the_slab_Å": {"C–Ni": "1.79 to 1.93"}, "to_the_nearest_other_copy_Å": "2.69 to 4.26", "copies_under_a_slab_atom": 4, "mean_bader_charge_e": -0.74, "work_function_eV": 5.44, "moment_of_the_cell_μB": {"clean": 41.45, "with_it": 29.86}, "largest_move_of_a_slab_atom_Å": 0.32, "the_last_copy's_wavenumbers_cm-1": "581 609 645", "structure_Å": "C 5.06 1.43 -0.77; C 0.03 5.73 -0.82; C 8.66 -0.71 -0.80; C 2.37 1.45 -0.78"}}, {"copies": 6, "per_nm²": 7.1, "mean_of_all_copies_eV": {"rev-vdW-DF2": 1.57, "r²SCAN+rVV10": 1.94, "optB88-vdW": 1.64, "RPBE": 2.06}, "in_rev-vdW-DF2": {"copies_by_their_bonds": {"C to 6 Ni": 4, "C to 4 Ni": 2}, "bonds_to_the_slab_Å": {"C–Ni": "1.75 to 1.99"}, "to_the_nearest_other_copy_Å": "2.75 to 3.40", "copies_under_a_slab_atom": 4, "mean_bader_charge_e": -0.72, "work_function_eV": 5.44, "moment_of_the_cell_μB": {"clean": 41.45, "with_it": 26.52}, "largest_move_of_a_slab_atom_Å": 1.45, "the_last_copy_is_bonded": "C to 4 Ni", "the_last_copy's_wavenumbers_cm-1": "231 541 809", "structure_Å": "C 2.66 5.77 -0.71; C 2.43 1.41 -0.77; C 6.23 3.56 -0.75; C -0.09 5.77 -0.80; C 7.76 1.34 1.16; C -4.48 7.68 0.79"}}, {"copies": 8, "per_nm²": 9.4, "mean_of_all_copies_eV": {"rev-vdW-DF2": 1.58, "r²SCAN+rVV10": 1.9, "optB88-vdW": 1.65, "RPBE": 2.04}, "in_rev-vdW-DF2": {"copies_by_their_bonds": {"C to 6 Ni": 4, "C to 5 Ni": 1, "C to 7 Ni": 1, "C to 4 Ni": 1, "C to 8 Ni": 1}, "bonds_to_the_slab_Å": {"C–Ni": "1.74 to 2.35"}, "to_the_nearest_other_copy_Å": "2.61 to 3.18", "copies_under_a_slab_atom": 6, "mean_bader_charge_e": -0.76, "work_function_eV": 5.17, "moment_of_the_cell_μB": {"clean": 41.45, "with_it": 24.9}, "largest_move_of_a_slab_atom_Å": 1.64, "the_last_copy_is_bonded": "C to 6 Ni", "the_last_copy's_wavenumbers_cm-1": "368 602 658", "structure_Å": "C 5.63 0.98 -0.08; C -0.84 6.19 -0.48; C 2.50 5.72 -0.73; C 8.95 -0.32 -0.40; C -3.08 7.26 1.73; C 1.25 3.42 -0.75; C 2.58 0.41 -0.44; C 8.23 3.05 -0.26"}}, {"copies": 10, "per_nm²": 11.8, "mean_of_all_copies_eV": {"rev-vdW-DF2": 1.68, "r²SCAN+rVV10": 1.95, "optB88-vdW": 1.75, "RPBE": 2.13}, "in_rev-vdW-DF2": {"copies_by_their_bonds": {"C to 4 Ni": 4, "C to 6 Ni": 3, "C to 7 Ni": 3}, "bonds_to_the_slab_Å": {"C–Ni": "1.76 to 2.33"}, "to_the_nearest_other_copy_Å": "2.76 to 2.98", "copies_under_a_slab_atom": 6, "mean_bader_charge_e": -0.72, "work_function_eV": 5.29, "moment_of_the_cell_μB": {"clean": 41.45, "with_it": 24.15}, "largest_move_of_a_slab_atom_Å": 1.51, "the_last_copy_is_bonded": "C to 4 Ni", "the_last_copy's_wavenumbers_cm-1": "452 535 684", "structure_Å": "C 2.54 5.77 -0.85; C 2.65 0.28 -0.58; C 1.00 3.07 -0.49; C 6.08 3.69 -0.66; C -0.72 6.15 -0.52; C 0.65 0.95 1.34; C 6.05 -0.22 -0.46; C -3.29 6.95 1.16; C 7.64 1.80 0.80; C 3.23 3.13 1.40"}}, {"copies": 11, "per_nm²": 13.0, "mean_of_all_copies_eV": {"rev-vdW-DF2": 1.81, "r²SCAN+rVV10": 2.06, "optB88-vdW": 1.86, "RPBE": 2.24}, "in_rev-vdW-DF2": {"copies_by_their_bonds": {"C to 6 Ni": 4, "C to 4 Ni": 4, "C to 7 Ni": 2, "C to 3 Ni": 1}, "bonds_to_the_slab_Å": {"C–Ni": "1.76 to 2.18"}, "to_the_nearest_other_copy_Å": "2.67 to 3.04", "copies_under_a_slab_atom": 6, "mean_bader_charge_e": -0.71, "work_function_eV": 5.56, "moment_of_the_cell_μB": {"clean": 41.45, "with_it": 23.8}, "largest_move_of_a_slab_atom_Å": 1.44, "the_last_copy_is_bonded": "C to 4 Ni", "the_last_copy's_wavenumbers_cm-1": "512 581 602", "structure_Å": "C 0.54 2.43 2.01; C 6.22 3.47 -0.77; C 5.94 6.46 -0.58; C 1.30 3.46 -0.54; C 8.28 1.78 -0.59; C 2.59 0.47 -0.46; C 2.67 6.00 -0.58; C 4.28 8.17 1.11; C 3.64 3.03 1.14; C 0.03 7.30 1.25; C -1.40 4.89 1.27"}}], "denser_layers": "With 12 copies DFT's relaxations left no such layer: one of the slab's atoms left its site (1 start). So the last row is where the search ended, and a real layer may saturate before or after it.", "unevenness": "In rev-vdW-DF2 these counts lie above patches of a thinner and a denser layer: 6 (0.17 eV a cell). Either the copies gather into islands, or the denser layer rebuilds the face, or the cell or the search missed a lower arrangement.", "lower_structures": ["In rev-vdW-DF2, with 10 in the cell, a start in which one of the slab's atoms left its site ended 0.12 eV a cell lower, so that layer is at best metastable."], "whether_the_methods_agree_on_further_copies": {"margin_eV": 0.05, "on_each_member's_sign": {"agree": 2, "disagree": 0}, "on_each_pair's_order": {"agree": 0, "disagree": 0, "too_close_to_tell": 1}}, "doubts": ["Some of these results are doubtful; see the notes after them."], "notes_on_the_results": {"doubts": ["The layer of 10 changes the cell's moment by -17.3 μB in rev-vdW-DF2, but by -19.5 in r²SCAN+rVV10, so their magnetic states may differ.", "The layer of 11 changes the cell's moment by -17.7 μB in rev-vdW-DF2, but by -20.9 in r²SCAN+rVV10, so their magnetic states may differ.", "With 6, 8, 10, 11 in the cell, atoms of the slab move by up to 1.6 Å, which the listed structures don't show. So those energies include a lifting of atoms or a rebuilding of the face, which wasn't searched for itself. They can lie several eV a cell above the lowest, so no further copy's energy is listed between such a row and the next.", "With 11 in the cell, the slab's top atoms have slid sideways together, by up to 0.6 Å. Whether a thicker slab would do so wasn't tested."]}, "run_times": ["a search for a fragment's layers with the learned potential PET-MAD (80 atoms): 3,416 s on 16 vCPUs (AMD EPYC).", "anneals by molecular dynamics, and relaxations with a learned potential, and not DFT, 7 runs (65 to 76 atoms): 101 to 152 s each on one shared H100.", "relaxations with a learned potential, and not DFT, 7 runs (65 to 76 atoms): 1 to 2 s each on one shared H100.", "rev-vdW-DF2 relaxation of a slab in our DFT code, 24 runs (64 to 76 atoms): 77 to 725 s each on 16 vCPUs (AMD EPYC, Intel Xeon).", "rev-vdW-DF2 single point on a slab in our DFT code, with a search for lower electronic states, 8 runs (64 to 75 atoms): 79 to 313 s each on 16 vCPUs (AMD EPYC, Intel Xeon).", "r²SCAN+rVV10 single point on a slab in our DFT code, with a search for lower electronic states, 7 runs (64 to 75 atoms): 303 to 1,475 s each on 16 vCPUs (AMD EPYC, Intel Xeon).", "optB88-vdW single point on a slab in our DFT code, with a search for lower electronic states, 7 runs (64 to 75 atoms): 140 to 586 s each on 16 vCPUs (AMD EPYC, Intel Xeon).", "RPBE single point on a slab in our DFT code, with a search for lower electronic states, 7 runs (64 to 75 atoms): 108 to 413 s each on 16 vCPUs (AMD EPYC, Intel Xeon).", "rev-vdW-DF2 force constants of an adsorbate by finite differences in our DFT code, 6 runs (65 to 75 atoms): 126 to 365 s each on 16 vCPUs (AMD EPYC, Intel Xeon)."]}